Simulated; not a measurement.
{"formula": "SrCa2WN4", "space_group": "Pbca", "property": "orbital make-up of the electronic states", "method": {"name": "r²SCAN, with Löwdin's projections of the states", "program": "our DFT code", "known_error": "In our tests on 61 crystals, our DFT code and VASP agreed within 0.05 eV on a centre and 1 point on a share nine times in ten, but another choice of orbitals often changes a share by 10 to 60% of itself, and typically moves a centre by 0.1 eV, or by 0.3 for an early metal's d and 0.7 for a metal's p."}, "notes": ["Our DFT code projects the states on free atoms' orbitals, made orthogonal by Löwdin's method, and our own script averages over energy, so counts and shares are approximate.", "A shell's centre is the mean energy of the middle 80% of its filled states, over all its element's atoms, and its marks are the means around their 10% and 90% points. Its count includes its share of the bonds, so a formally empty shell has one too.", "What a shell has below the lowest energy that is counted, as in the 2s bands of N, O and F, is left out, so its count can be short.", "Energies are from the valence-band top, and states are counted down to −12 eV. A shell may have gaps between its marks, so its centre is a mean and needn't be a level. Weight in a distant band can pull a mark far out, and the centre too.", "The shares of the highest filled and the lowest empty state are means over any states that are degenerate with them. Those within 0.3 eV can differ, since a flatter band nearby can outweigh that state.", "The rest of the states lies in shells that aren't named, such as most elements' outer s, or in no orbital, as between the atoms. Most metals' empty p shells aren't projected on, so their neighbours' counts and shares take in part of that weight.", "The empty d shells of Sr and Ca are projected on for the shares, and not for the counts.", "The d shells of Sr and Ca are wide enough to take in part of the neighbours' states, so their weight in the filled states can be too high.", "These states are calculated without spin–orbit coupling, which would split W 5d.", "The remaining notes are on the crystal's structure and ground state.", "The gap in r²SCAN is typically 20 to 30% too narrow, by our tests."], "values": {"filled_shells": {"W 5d": {"electrons_per_atom": 3.6, "centre_eV": -3.14, "lower_mark_eV": -3.7, "upper_mark_eV": -2.6}, "N 2p": {"electrons_per_atom": 4.4, "centre_eV": -1.71, "lower_mark_eV": -3.4, "upper_mark_eV": -0.3}}, "shares_within_0.3_eV_of_the_valence_band_top_percent": {"N 2p": 89, "Ca 3d": 5, "Sr 4d": 3, "W 5d": 1, "the rest": 3}, "shares_within_0.3_eV_of_the_conduction_band_bottom_percent": {"Ca 3d": 30, "W 5d": 25, "Sr 4d": 21, "N 2p": 12, "the rest": 11}, "shares_of_the_highest_filled_state_percent": {"N 2p": 91, "Ca 3d": 4, "Sr 4d": 2, "the rest": 3}, "shares_of_the_lowest_empty_state_percent": {"Ca 3d": 30, "W 5d": 26, "Sr 4d": 23, "N 2p": 9, "the rest": 12}}, "structure": {"cell": {"a": 9.284, "b": 11.32, "c": 10.15}, "sites": [["Sr", "8c", 0.1881, 0.118, 0.2221], ["Ca", "8c", 0.0284, 0.1018, 0.6216], ["Ca", "8c", 0.1322, 0.6395, 0.533], ["W", "8c", 0.1913, 0.1118, 0.8983], ["N", "8c", 0.0535, 0.0042, 0.8385], ["N", "8c", 0.1056, 0.2309, -0.0014], ["N", "8c", 0.1829, 0.5268, 0.0063], ["N", "8c", 0.2068, 0.6738, 0.7566]], "relaxed_in": "r²SCAN", "starting_structure": "a measured one from the Crystallography Open Database"}, "ground_state": {"method": "r²SCAN", "program": "our DFT code", "energy_above_hull_meV_per_atom": 0, "magnetic_order": "none"}, "run_times": {"this_property": ["Our DFT code, r²SCAN single point with density of states, 2 runs (64 atoms, 3×3×3 k-mesh, 180-point k-mesh for the density of states): 4.3 to 4.4 min each on 16 vCPUs (AMD EPYC).", "Of these, the runs added for the analysis of the shells (methods run: r²SCAN) used 68 vCPU-minutes.", "Of these, the runs added for the analysis of the band edges (methods run: r²SCAN) used 71 vCPU-minutes.", "A calculation may also rest on runs that weren't added for it."]}}